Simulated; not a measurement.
{"formula": "CuInP2Se6", "space_group": "P-31c", "property": "Seebeck coefficient against doping and temperature", "of": {"carriers": "electrons"}, "method": {"name": "Boltzmann equation at a constant relaxation time, on HSE06's bands with spin–orbit coupling, as our own script fitted them to its levels and r²SCAN's", "program": "The DFT code and BoltzTraP2 26.3.1", "known_error": "In our tests on 16 doped crystals with gaps under 1 eV in r²SCAN, it missed 66 measured coefficients by 20 μV/K in the median, and nine in ten by under 70."}, "notes": ["BoltzTraP2 interpolated the bands from 62 k-points that symmetry leaves distinct, and misses further points near the edges by about 4 meV.", "Each mass is that of one parabolic band with as many electrons and the same conductivity or Seebeck coefficient.", "The values without an axis are for grains of all orientations side by side.", "While one sign of carrier conducts, the coefficient depends on how the relaxation time changes with energy, and not on its length. The second set of values has scattering in proportion to the density of states, which in doped crystals missed measurements by more, nearly always falling short, and sometimes had the wrong sign.", "Doping only moves the Fermi level in the static crystal's bands, which is crude at 10²¹ per cm³. Phonon drag and polarons are left out, and whether the crystal can be so doped or so heated isn't calculated.", "The remaining notes are on the crystal's structure and ground state.", "A real form can lie above another if it is made at high pressure or temperature. DFT can also misrank two forms, as r²SCAN puts rutile above anatase, and hcp Co above bcc.", "r²SCAN+rVV10 puts Cu's and Ag's filled d levels too high, so such a compound's gap is typically 0.6 to 1.1 eV too narrow, and can close."], "caution": "Some of these results are doubtful; see the notes after them.", "values": {"net_doping_per_cm3": [1e+18, 1e+19, 1e+20, 1e+21], "seebeck_coefficient_microvolt_per_K": {"300 K": [-289, -117, -50, null], "600 K": [-384, -198, -96, null], "900 K": [-460, -271, -141, null]}, "seebeck_coefficient_with_scattering_by_density_of_states_microvolt_per_K": {"300 K": [-240, -79, 27, null], "600 K": [-323, -138, 5, null], "900 K": [-375, -183, -24, null]}, "seebeck_coefficient_by_axis_microvolt_per_K": {"a": {"300 K": [-288, -116, -48, null], "600 K": [-383, -197, -96, null], "900 K": [-459, -271, -142, null]}, "c": {"300 K": [-289, -117, -55, null], "600 K": [-386, -201, -100, null], "900 K": [-462, -274, -138, null]}}, "conductivity_over_relaxation_time_1e18_per_ohm_m_s": {"300 K": [0.14, 1.4, 10, null], "600 K": [0.13, 1.3, 9.8, null], "900 K": [0.12, 1.1, 8.9, null]}, "conductivity_over_relaxation_time_by_axis_1e18_per_ohm_m_s": {"a": {"300 K": [0.17, 1.6, 12, null], "600 K": [0.16, 1.5, 11, null], "900 K": [0.14, 1.3, 11, null]}, "c": {"300 K": [0.086, 0.83, 6.8, null], "600 K": [0.08, 0.78, 6.4, null], "900 K": [0.072, 0.7, 5.7, null]}}, "undoped_seebeck_coefficient_microvolt_per_K": {"900 K": -606}, "undoped_seebeck_coefficient_with_scattering_by_density_of_states_microvolt_per_K": {"900 K": -628}, "undoped_seebeck_coefficient_by_axis_microvolt_per_K": {"a": {"900 K": -622}, "c": {"900 K": -548}}, "undoped_conductivity_over_relaxation_time_1e18_per_ohm_m_s": {"900 K": 0.0064}, "undoped_conductivity_over_relaxation_time_by_axis_1e18_per_ohm_m_s": {"a": {"900 K": 0.0075}, "c": {"900 K": 0.0041}}, "undoped_carriers_of_each_sign_per_cm3": {"900 K": 5.2e+16}, "fermi_level_above_the_conduction_band_bottom_eV": {"300 K": [-0.02, 0.07, 0.31, null], "600 K": [-0.1, 0.04, 0.28, null], "900 K": [-0.21, -0.02, 0.24, null]}, "conductivity_mass_in_electron_masses": {"300 K": [0.2, 0.21, 0.27, null], "600 K": [0.21, 0.22, 0.29, null], "900 K": [0.24, 0.25, 0.32, null]}, "seebeck_mass_in_electron_masses": {"300 K": [0.2, 0.2, 0.36, null], "600 K": [0.21, 0.22, 0.37, null], "900 K": [0.26, 0.27, 0.4, null]}, "highest_power_factor_over_relaxation_time_1e10_W_per_m_K2_s": {"300 K": 3.7, "600 K": 12, "900 K": 22}, "doping_at_that_power_factor_per_cm3": {"300 K": 2e+20, "600 K": 3e+20, "900 K": 3e+20}, "seebeck_coefficient_at_that_power_factor_microvolt_per_K": {"300 K": -44, "600 K": -76, "900 K": -101}, "with_a_coefficient_of_at_least_100_microvolt_per_K": {"highest_power_factor_over_relaxation_time_1e10_W_per_m_K2_s": {"300 K": 1.9, "600 K": 8.2}, "doping_at_that_power_factor_per_cm3": {"300 K": 7e+18, "600 K": 8e+19}, "seebeck_coefficient_at_that_power_factor_microvolt_per_K": {"300 K": -136, "600 K": -100}}, "gap_of_these_bands_eV": 1.22}, "structure": {"cell": {"a": 6.369, "c": 13.322}, "sites": [["Cu", "2c", "1/3", "2/3", 0.25], ["In", "2a", 0, 0, 0.25], ["P", "4f", "1/3", "2/3", 0.6657], ["Se", "12i", 0.0064, 0.3474, 0.1225]], "relaxed_in": "r²SCAN+rVV10", "starting_structure": "a calculated one from the Materials Project"}, "ground_state": {"method": "r²SCAN+rVV10", "program": "dft", "energy_above_hull_meV_per_atom": 13, "magnetic_order": "none"}, "notes_on_the_results": {"notes": ["The bands are r²SCAN's, corrected by a fit to HSE06's own levels at 46 k-points. Near the edges the fit misses a point that is left out of it by about 15 meV, on average.", "The bands have a gap of 1.22 eV, against a gap of 0.53 eV in r²SCAN with spin–orbit coupling.", "Within 0.3 eV of their bottom, the conduction bands have minima at Γ (one valley) and at a point near k = (0.67, −0.33, 0.36) (2 valleys, 0.30 eV higher). Here k is in the reciprocal axes of the conventional cell. Near the valence band's top the fit misses one of HSE06's own levels by 65 meV. Valleys with a barrier of under 15 meV between them count as one.", "The undoped values hang on the gap, and the coefficient above all on the assumption that electrons and holes have the same relaxation time. At 900 K they hold only for a perfect crystal, since a real one's defects can outnumber so few carriers. At 300 and 600 K the gap is too wide for the sums to give them.", "A null Seebeck coefficient at one doping is where the Fermi level would lie over 0.5 eV beyond the gap, which wasn't calculated.", "The highest power factor is sought among the dopings of 10¹⁷ to 10²¹ per cm³ that give the coefficient the carriers' own sign, and leave the Fermi level within 0.5 eV of the gap. At 300 and 600 K its coefficient is under 100 μV/K in size, so the carriers' own conduction of heat would leave a poor thermoelectric.", "The remaining notes are on the crystal's structure and ground state.", "The crystal lies 13 meV per atom above another structure of this formula, one from our own calculations in space group P31c."]}, "run_times": {"this_property": ["r²SCAN single point, 2 runs (20 atoms): 15 s (32 k-points) and 24 s (108 k-points) on 4 vCPUs (AMD EPYC).", "r²SCAN single point with band energies, 3 runs (20 atoms, 75 k-points): from 6 s (bands at 12 k-points) to 17 s (bands at 53 k-points) on 16 vCPUs (AMD EPYC), summing to 37 s.", "r²SCAN+SOC single point with band energies, 6 runs (20 atoms, 48 k-points): from 21 s (bands at 6 k-points) to 50 s (bands at 32 k-points) on 16 vCPUs (AMD EPYC), summing to 3.3 min.", "Gaussian-process model of a hybrid's correction to the bands, 4 runs: 1 s each on 4 vCPUs (AMD EPYC), summing to 4 s.", "HSE06+SOC single point with band energies, 7 runs (20 atoms, 12 k-points, bands at 6 k-points, light settings): 1.9 to 2.9 min each on 32 vCPUs (AMD EPYC), summing to 18 min.", "BoltzTraP2, band interpolation and Boltzmann transport (20 atoms, 10 bands, 62 irreducible k-points): 5 s on 4 vCPUs (AMD EPYC).", "BoltzTraP2, band interpolation and search for valleys (20 atoms, 10 bands, 62 irreducible k-points): 2 s on 4 vCPUs (AMD EPYC).", "Together these used 11 vCPU-hours."]}}